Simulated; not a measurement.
{"formula": "TiP3O9", "space_group": "Cc", "property": "refractive index and optical absorption", "method": {"name": "r²SCAN+U by independent particles, moved to HSE06's gap, without excitons, local fields, phonons or spin–orbit coupling", "program": "dft", "known_error": "We have no test on magnets, and in our tests on 54 other crystals with direct gaps over 1.2 eV, it missed the refractive index measured below the gap by 3% on average."}, "notes": ["In a magnet one shift for all transitions is crude, and those within an ion's own shell, which colour many such crystals, are missing.", "The onsets share the error of HSE06's gap. In our tests on seven magnetic oxides of Ti or V, HSE06's gap was 0.9 to 2.2 eV wider than the measured one.", "The remaining notes are on the crystal's structure and ground state.", "r²SCAN+U can choose the wrong magnetic order, or give one to a crystal that really has none.", "A U can give moments to a compound with one d electron that really has none, as it does the metal SrVO₃, and VO₂, whose ions really pair."], "caution": "The crystal's structure or ground state is in some doubt; see the notes after the results.", "structure": {"cell": {"a": 13.373, "b": 19.452, "c": 9.581, "beta": 127.24}, "sites": [["Ti", "4a", 0, 0.0794, 0], ["Ti", "4a", 0.0022, 0.4113, 0.0009], ["Ti", "4a", 0.4799, 0.2551, 0.9629], ["P", "4a", 0.1298, 0.1974, 0.3011], ["P", "4a", 0.1307, 0.1368, 0.8105], ["P", "4a", 0.1486, 0.4723, 0.8403], ["P", "4a", 0.2232, 0.3571, 0.7055], ["P", "4a", 0.2536, 0.3112, 0.2551], ["P", "4a", 0.2638, 0.0224, 0.7731], ["P", "4a", 0.3416, 0.1361, 0.6464], ["P", "4a", 0.3492, 0.1975, 0.1489], ["P", "4a", 0.3612, 0.468, 0.6774], ["O", "4a", 0.0205, 0.219, 0.2947], ["O", "4a", 0.0349, 0.1062, 0.8243], ["O", "4a", 0.0536, 0.4626, 0.8734], ["O", "4a", 0.0856, 0.1696, 0.6413], ["O", "4a", 0.101, 0.165, 0.1395], ["O", "4a", 0.1254, 0.311, 0.5643], ["O", "4a", 0.1285, 0.4705, 0.2236], ["O", "4a", 0.133, 0.3337, 0.0888], ["O", "4a", 0.148, 0.0141, 0.1291], ["O", "4a", 0.1588, 0.4011, 0.7701], ["O", "4a", 0.2118, 0.1455, 0.4594], ["O", "4a", 0.2147, 0.1907, 0.9633], ["O", "4a", 0.2265, 0.2594, 0.3583], ["O", "4a", 0.2328, 0.08, 0.8589], ["O", "4a", 0.2562, 0.4101, 0.6121], ["O", "4a", 0.2836, 0.4767, 0.0248], ["O", "4a", 0.3208, 0.0615, 0.6903], ["O", "4a", 0.3322, 0.2688, 0.2119], ["O", "4a", 0.3395, 0.3254, 0.861], ["O", "4a", 0.3413, 0.3646, 0.3828], ["O", "4a", 0.3554, 0.1862, 0.7742], ["O", "4a", 0.3671, 0.0175, 0.4247], ["O", "4a", 0.37, 0.1416, 0.2698], ["O", "4a", 0.3949, 0.4971, 0.8446], ["O", "4a", 0.4456, 0.1337, 0.6301], ["O", "4a", 0.4479, 0.2091, 0.125], ["O", "4a", 0.4664, 0.4418, 0.6792]], "relaxed_in": "r²SCAN+U (U = 1.4 eV on Ti)", "starting_structure": "a measured one from the Crystallography Open Database"}, "values": {"refractive_index_at_long_wavelengths": 1.63, "electronic_permittivity": 2.66, "refractive_index_at_589_nm": 1.65, "refractive_index_at_589_nm_by_polarisation": {"along b": 1.63, "at 48° from c": 1.65, "at 11° from a": 1.66}, "birefringence_at_long_wavelengths": 0.021, "birefringence_at_589_nm": 0.023, "abbe_number": 50, "onset_of_direct_absorption_at_1_per_μm_eV": 3.24, "onset_above_band_gap_eV": 0.13, "onset_of_direct_absorption_at_10_per_μm_eV": 6.43, "direct_absorption_at_589_nm_per_μm": 0, "efficiency_of_an_ideal_solar_cell_0.5_μm_thick_by_direct_absorption_percent": 1.1}, "ground_state": {"method": "r²SCAN+U", "program": "dft", "energy_above_hull_meV_per_atom": 0, "magnetic_order": "ferromagnetic", "kind_of_order_is_decided_in_this_method": false}, "notes_on_the_results": {"notes": ["Every transition is moved up by 1.19 eV, which makes the least direct gap 3.12 eV, as in HSE06. That is also its band gap, to within 0.02 eV.", "The transition across r²SCAN+U's least direct gap, at Γ, is forbidden or nearly so: its Kane energy 2|p|²/m is under 0.01 eV. No transition at that point up to 3.0 eV higher has a mean Kane energy of 1 eV.", "The polarisations' onsets lie close together: their spread, from where one reaches 1 per μm to where all do, is 0.06 eV.", "Up to 10 eV, the mean ε₂, smoothed, has peaks of 1.1 at 7.3 eV and 1.4 at 8.6 eV.", "Sunlight (AM1.5G) offers 1.3 mA/cm² above the band gap of 3.11 eV, of which a film 500 nm thick on a mirror, with no reflection at its front, absorbs 0.4. With only the radiative loss of a perfect absorber with that gap, a film's efficiency would be 1.1%.", "The remaining notes are on the crystal's structure and ground state.", "The magnetic order is undecided, since the lowest states are too close to rank with confidence.", "The gap depends on the order: in r²SCAN+U and on the same k-points, another state, with opposed spins and no net moment, has a gap that is 0.05 eV wider."]}, "run_times": {"this_property": ["HSE06 single point with band energies (78 atoms, 6 k-points, bands at 4 k-points, spin-polarised): 3.8 min on 32 vCPUs (AMD EPYC).", "r²SCAN+U single point with independent-particle optics (78 atoms, 40 k-points, 248 empty bands, spin-polarised): 50 min on 32 vCPUs (AMD EPYC).", "r²SCAN+U single point with independent-particle optics (78 atoms, 40 k-points, 1 k-point for the optics, 137 empty bands, spin-polarised): 14 min on 16 vCPUs (AMD EPYC).", "Together these used 32 vCPU-hours."]}}